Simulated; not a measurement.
{"formula": "Zn2SnTe4", "space_group": "P-42m", "property": "optical response and colour of a metal", "method": {"name": "r²SCAN+rVV10", "program": "dft", "known_error": "In our tests on 21 metals, its reflectance near 633 nm missed the measured one by 4 percentage points in the median, but by 19 to 28 in copper, TiN and AuAl₂, and in an earlier test by 38 in VN."}, "notes": ["The spectrum is that of independent particles, without local fields or spin–orbit coupling. The free electrons' damping isn't calculated, but taken as 0.1 eV. The transitions between bands are smeared by 0.1 eV, and their lifetimes, which would smooth peaks and dips, are left out.", "A reflectance is a flat surface's at normal incidence, and the colour is that of its mirror reflection in daylight. They and ε are means over polarisations. The film is free-standing and has that mean ε, and the sunlight is AM1.5G. The sphere is far smaller than the wavelength, and a value for a range is a mean over photon energy."], "caution": "Some of these results are doubtful; see the notes after them.", "structure": {"cell": {"a": 6.055, "c": 6.008}, "sites": [["Zn", "2e", 0.5, 0, 0], ["Sn", "1b", 0.5, 0.5, 0.5], ["Te", "4n", 0.2241, 0.2241, 0.257]], "relaxed_in": "r²SCAN+rVV10", "starting_structure": "a calculated one from the Alexandria database"}, "values": {"unscreened_plasma_energy_of_free_electrons_eV": null, "polarisation_of_plasmon_and_onset": "none, as they are those of the mean ε", "lowest_plasmon_eV": null, "interband_onset_eV": null, "reflectance_percent": {"450 nm": 35, "550 nm": 31, "633 nm": 30, "650 nm": 30}, "permittivity_at_633_nm": {"ε1": 11, "ε2": 4.1}, "interband_ε2": {"0.5 eV": 1.7, "0.75 eV": 1.6, "1 eV": 2.0, "1.25 eV": 2.2, "1.5 eV": 3.1, "2 eV": 4.0, "3 eV": 8.1, "5 eV": 12}, "colour_CIELAB": {"L*": 63, "a*": 1, "b*": -5, "C*": 5}, "sunlight_absorbed_by_an_opaque_piece_percent": 69, "daylight_through_a_10_nm_film_percent": 55, "width_of_hyperbolic_range_eV": 0.0, "absorption_of_a_small_sphere_in_water_um2_per_um3": {"400 to 700 nm": 5.4, "700 to 1350 nm": 1.8}, "mean_interband_ε2_from_800_to_2500_nm": 2.1}, "ground_state": {"method": "r²SCAN+rVV10", "program": "dft", "energy_above_hull_meV_per_atom": 30, "magnetic_order": "none"}, "notes_on_the_results": {"notes": ["In this method it is a semimetal, whose few free carriers depend on how the Fermi level is smeared. Their plasma energy comes out under 0.1 eV, which is too rough to count as a value, and the plasmon gets none either.", "Up to 8 eV, the mean ε₂ of the transitions between bands has a local peak of 14 at 4.2 eV. It is already over 1 at 0.3 eV, the lowest energy that is looked at, so no onset is given.", "The absorption of a small sphere of it in water has no strong, clear peak between 0.5 and 5 eV, but rises to 38 μm² per μm³ by 5 eV. The sphere's plasmon needs ε₁ near −3.5 and a small ε₂.", "From 5.07 eV to 5.56 eV, ε₁ is negative for one polarisation and positive for another. But to count as hyperbolic it has to be larger in size than ε₂ in both, and no such range is 0.05 eV wide. Within that stretch it comes nearest at 5.44 eV, where ε is −1.8 + 11i across c and 2.0 + 11i along c.", "The remaining notes are on the crystal's structure and ground state.", "The ground state's bands, in r²SCAN+rVV10, touch or overlap only slightly, and that functional can close a real gap."]}, "run_times": {"this_property": ["r²SCAN+rVV10 single point with independent-particle optics (7 atoms, 250 k-points, 60 empty bands): 14 min on 4 vCPUs (AMD EPYC)."]}}